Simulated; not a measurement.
{"formula": "BaCuNpSe3", "space_group": "P2_1/m", "property": "magnetic ordering temperature, exchange couplings and magnons", "method": {"name": "r²SCAN+rVV10 fit to collinear orders' energies, with a classical Monte Carlo", "program": "The DFT code and UppASD 6.0.2", "known_error": "Our tests had too few crystals with such spins to give its error."}, "notes": ["These values belong to the calculated collinear order, which may well not be the real one, and another order would have others.", "The couplings are from the energies of collinear orders, with the relaxed crystal held. 13 runs were made, in cells of up to 24 atoms. The k-meshes have 32 to 56 points.", "The Curie–Weiss temperature is much rougher than an ordering temperature, and can have the wrong sign where couplings compete.", "With the same couplings, quantum spins S would have mean-field and Curie–Weiss temperatures (S + 1)/S times as large as these classical ones.", "The remaining notes are on the crystal's structure and ground state.", "A partly filled 5f shell has several states in r²SCAN, and a calculation can end in one that is up to 0.1 eV per atom above the lowest, with another gap and another ranking of the magnetic orders.", "The ground state's moments on neptunium are the spins alone, without the orbital moments that spin–orbit coupling brings. The real moments on neptunium, and their order, may be quite different, or they may vanish.", "r²SCAN puts the filled 5f levels of neptunium too high and the empty ones too low, so the real gap may be much wider than r²SCAN's.", "With spin–orbit coupling a gap in r²SCAN+rVV10 is usually too narrow, so it needn't be nearer the real one than the gap without.", "r²SCAN+rVV10 can choose the wrong magnetic order, or give one to a crystal that really has none."], "caution": "Some of these results are doubtful; see the notes after them.", "structure": {"cell": {"a": 4.215, "b": 10.856, "c": 7.27, "beta": 106.87}, "sites": [["Ba", "2e", 0.2534, 0.25, 0.5096], ["Cu", "2e", 0.5263, 0.25, 0.0656], ["Np", "2a", 0, 0, 0], ["Se", "2e", 0.9296, 0.25, 0.8633], ["Se", "4f", 0.3632, 0.5677, 0.7252]], "relaxed_in": "r²SCAN+rVV10", "starting_structure": "a calculated one from the Open Quantum Materials Database"}, "values": {"curie_temperature_K": null}, "ground_state": {"method": "r²SCAN+rVV10", "program": "dft", "energy_above_hull_meV_per_atom": 0, "magnetic_order": "ferromagnetic", "kind_of_order_is_decided_in_this_method": false}, "notes_on_the_results": {"notes": ["The fit is too poor for any of the figures below to be given as a value. Such a misfit comes from couplings of more than two spins, from orbitals that are filled differently in different orders, or from longer couplings than could be fitted.", "They are fitted to E = −Σ J e·e over pairs of unit vectors, so a positive J favours parallel spins. There are 5 couplings, out to 7.3 Å, which take in those of longer bonds. Of the couplings, 3 are too small to tell from none, and taken as none. The model lacks a coupling between spins two steps apart along a row of neighbours, at 8.4 Å, which no order in a merely doubled cell can show. The fit misses the energies by 1.8 meV per spin, where those energies span 22 meV per spin. The spins are Np 4.0 μB, by the orders' net moments. Spin–orbit coupling is left out, and the functional describes the f moments of Np badly, so what follows may be far from the truth.", "The chief couplings in meV, each with the first atom's number of such neighbours: Np–Np +6.01 (2 at 4.22 Å), +3.56 (2 at 5.43 Å).", "All of one atom's couplings add up to: Np +19.1 meV.", "In the model this order is stable against every small turn, so no spiral, canting or other order lies lower.", "In a classical Monte Carlo (UppASD) it orders at 30 K, against 74 K in mean field. In one direction its order has next to no stiffness, since its layers or chains are hardly coupled or since couplings cancel, and a lone layer or chain of such spins never quite orders. So the Monte Carlo's figure is only an estimate: the temperature at which the order spreads across the finite sample that was simulated, or across one of its layers. Whether and where the real crystal orders would depend on its anisotropy and on quantum fluctuations, which are left out. The Curie–Weiss temperature is +74 K for these classical spins.", "Magnons, by UppASD's linear spin-wave theory without anisotropy: their band is 19 meV wide, and some spins twist almost freely, at least in one direction, so no stiffness is given for the long waves.", "The remaining notes are on the crystal's structure and ground state.", "The crystal's structure is within 0.1 Å of space group Cmcm.", "The magnetic order is undecided, since the lowest states are too close to rank with confidence.", "The gap depends on the order: in r²SCAN+rVV10 and on the same k-points, another state, with opposed spins and no net moment, has a gap that is 0.19 eV wider."]}, "run_times": {"this_property": ["r²SCAN+rVV10 single point, 13 runs (spin-polarised): from 4.0 min (24 atoms, 32 k-points) to 18 min (24 atoms, 36 k-points) on 16 vCPUs, summing to 2.2 h.", "UppASD, classical Heisenberg Monte Carlo temperature scan with the model's ground state and spin waves (2 spins and 4 couplings per cell, supercells of some thousands of spins): 23 s on 16 vCPUs (AMD EPYC).", "Together these used 35 vCPU-hours."]}}